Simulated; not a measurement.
{"formula": "BaSrCu2", "space_group": "P6_3mc", "property": "one free layer's structure and bands, and the energy to peel it off the crystal", "method": {"name": "r²SCAN+rVV10", "program": "dft", "known_error": "In our tests its exfoliation energies lay within the wide scatter of measurements for three crystals and 35% under the one measurement for a fourth, and of gapless layers only graphene has been compared, whose work function it put 0.3 eV too low."}, "notes": ["The layer is polar, so its work functions are for its lower face and then its upper one, by the heights in its structure.", "The layer's values leave out spin–orbit coupling.", "The layer was relaxed with about 14 Å of vacuum between its images, keeping its symmetry, and wasn't tested for distortions or unstable vibrations. Its cell is converged to about 0.3% by its stress, with any steps made between relaxations in fixed cells.", "The space group and the ground state are the bulk crystal's, as are the sizes of the errors in the later notes, though their warnings about the method hold for the layer too."], "caution": "Some of these results are doubtful; see the notes after them.", "structure": {"free_layer": {"layer_group_in_its_standard_setting": "p6mm", "cell": {"a": 4.321, "b": 4.321, "gamma": 120.0}, "columns": ["element", "x", "y", "height_Å"], "atoms": [["Ba", 0.0, 0.0, -2.027], ["Sr", 0.0, 0.0, 2.027], ["Cu", 0.3333, 0.6667, 0.101], ["Cu", 0.6667, 0.3333, 0.101]], "relaxed_in": "r²SCAN+rVV10"}, "bulk_crystal": {"cell": {"a": 4.334, "c": 16.016}, "sites": [["Ba", "2b", "1/3", "2/3", 0], ["Sr", "2b", "1/3", "2/3", 0.2547], ["Cu", "2a", 0, 0, 0.1328], ["Cu", "2b", "1/3", "2/3", 0.6329]], "relaxed_in": "r²SCAN+rVV10", "starting_structure": "a calculated one from the Open Quantum Materials Database"}}, "values": {"exfoliation_energy_meV_per_Å2": 43.2, "exfoliation_energy_meV_per_atom": 176, "layer_band_gap_eV": 0.0, "layer_states_at_fermi_level_per_eV_per_atom": 0.71, "layer_work_function_eV": [2.86, 3.0], "layer_step_in_vacuum_level_eV": 0.14, "layer_magnetic_order": "none", "layer_thickness_between_outermost_nuclei_Å": 4.05, "layer_strain_when_freed_percent": -0.3, "layer_spacing_in_the_crystal_Å": 8.01, "shortest_contact_between_layers_Å": 4.66}, "ground_state": {"method": "r²SCAN+rVV10", "program": "dft", "energy_above_hull_meV_per_atom": 5, "magnetic_order": "none"}, "notes_on_the_results": {"notes": ["Those differ slightly, which adds to the error of any difference between the runs, and can by itself fail a check.", "The shortest contact between the crystal's layers is Ba–Sr, which may be partly a chemical bond, unlike those in the van der Waals crystals of our tests."]}, "run_times": {"this_property": ["r²SCAN+rVV10 single point, 2 runs (8 atoms, 845 k-points): 12 to 53 s each on 16 vCPUs (AMD EPYC).", "r²SCAN+rVV10 single point, 4 runs (4 atoms, 169 k-points, cell with vacuum): from 20 s to 1.7 min (spin-polarised) on 4 vCPUs (AMD EPYC), summing to 4.1 min.", "r²SCAN+rVV10 relaxation in a fixed cell, 3 runs (4 atoms, 169 k-points, cell with vacuum): from 51 s (3 steps) to 80 s (4 steps) on 4 vCPUs (AMD EPYC), summing to 3.1 min.", "r²SCAN+rVV10 single point with band energies (4 atoms, 169 k-points, bands at 90 k-points, cell with vacuum): 39 s on 4 vCPUs (AMD EPYC).", "Together these used 49 vCPU-minutes."]}}